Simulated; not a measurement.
{"formula": "Ti2InC", "space_group": "P6_3/mmc", "property": "the optical frequencies, with the atoms that move in each", "method": {"name": "lattice dynamics at Γ, starting from the crystal as relaxed in PBE", "program": "our DFT code", "run_in": "PBE", "as_run": ["Our DFT code calculated the vibrations at Γ by perturbation theory in PBE, for the relaxed crystal."], "in_general": "The harmonic frequencies at the zone centre of the primitive cell are calculated in the ground state's own method and magnetic order, for a metal or an insulator. They leave out the longitudinal shift, anharmonicity and the rest of the zone, so they can't show that a crystal is stable. Against 15 or more crystals' measurements, r²SCAN's and HSE06's highest frequency was typically 2 or 3% off, more if soft. Our DFT code gives the force constants, or VASP the forces on displaced atoms, from which our own scripts take them. The scripts impose the crystal's symmetry and the acoustic sum rule, and find the modes."}, "notes": ["Our DFT code calculated the vibrations at Γ by perturbation theory in PBE, for the relaxed crystal."], "values": {"lowest_optical_vibration_at_Γ_in_cm⁻¹": 64, "highest_vibration_at_Γ_without_the_longitudinal_shift_in_cm⁻¹": 624}, "structure": {"cell": {"a": 3.144, "c": 14.214}, "sites": [["Ti", "4f", "1/3", "2/3", 0.578], ["In", "2c", "1/3", "2/3", 0.25], ["C", "2a", 0, 0, 0]], "relaxed_in": "PBE", "starting_structure": "a calculated one from the Materials Project"}, "notes_on_the_results": {"notes": ["Optical vibrations at Γ in cm⁻¹, each with the element that has the largest share of its kinetic energy: 64 (×2, 100% In), 83 (×2, 89% Ti), 94 (×2, 48% In), 123 (98% In), 141 (90% Ti), 189 (48% In), 256 (×2, 100% Ti), 260 (×2, 100% Ti), 361 (100% Ti), 368 (98% Ti), 572 (89% C), 581 (90% C), 622 (×2, 89% C), 624 (×2, 89% C).", "Each element's frequency in cm⁻¹, if one of its atoms moved in every primitive cell, all in step, with the other atoms held, as a root mean square over sites and directions: Ti 262, In 93 and C 576. That leaves out the forces between an atom and its own copies, the nearest 3.1 Å away, so an atom that moved alone could be far faster. The root mean square of all the frequencies at Γ, with the three acoustic ones as zero, is 345 cm⁻¹."]}, "run_times": {"this_calculation": ["Our DFT code, PBE DFPT Γ-point phonons with their ground state (8 atoms, 1,024 k-points): 55 s on 16 vCPUs (AMD EPYC)."]}}